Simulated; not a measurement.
{"formula": "Li2TlBiCl6", "space_group": "R-3", "property": "band gap", "method": {"name": "HSE06, without phonons or spin–orbit coupling, but for the values that name the coupling", "program": "dft", "known_error": "In our tests on ten halides of Tl or Pb, HSE06 without spin–orbit coupling missed the measured gap by 0.3 eV on average, either way."}, "notes": ["The change that spin–orbit coupling makes to the gap is from HSE06 made self-consistent with it.", "In our tests on five halides of Tl or Pb, HSE06's gap with the coupling was 0.4 to 1.0 eV narrower than the measured one."], "values": {"band_gap_eV": 4.1, "gap_type": "direct", "valence_top_at": "Γ", "conduction_bottom_at": "Γ", "least_direct_gap_eV": 4.1, "band_gap_with_spin_orbit_eV": 3.07, "least_direct_gap_with_spin_orbit_eV": 3.07}, "structure": {"cell": {"a": 6.575, "c": 22.729}, "sites": [["Li", "6c", 0, 0, 0.1708], ["Tl", "3a", 0, 0, 0], ["Bi", "3b", 0, 0, 0.5], ["Cl", "18f", -0.002, 0.3471, 0.564]], "relaxed_in": "r²SCAN+rVV10", "starting_structure": "a calculated one from the Alexandria database"}, "ground_state": {"method": "r²SCAN+rVV10", "program": "dft", "energy_above_hull_meV_per_atom": 42, "band_gap_eV": 3.65, "band_gap_with_spin_orbit_eV": 2.63, "magnetic_order": "none"}, "run_times": {"this_property": ["HSE06 single point with band energies (10 atoms, 25 k-points, bands at 4 k-points): 16 s on 16 vCPUs (Intel Xeon).", "HSE06 single point (10 atoms, 16 k-points): 9 s on 16 vCPUs (Intel Xeon).", "HSE06+SOC single point (10 atoms, 16 k-points): 53 s on 16 vCPUs (Intel Xeon).", "Together these used 21 vCPU-minutes."]}}